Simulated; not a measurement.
{"formula": "YZrAu6", "space_group": "Pmm2", "property": "plasma frequency and Fermi velocity", "method": {"name": "r²SCAN", "program": "The DFT code and BoltzTraP2 26.3.1", "known_error": "In our tests on 28 metals, its plasma frequencies missed the measured ones by 13% in the median and were mostly too high, most of all in the magnets Fe and FeSn, at 1.7 and 2.6 times the measured."}, "notes": ["BoltzTraP2 interpolated the bands from 1520 irreducible k-points. The sums over the Fermi surface are at 300 K, without spin–orbit coupling. The plasma frequency is Drude's, unscreened. All electrons are taken to have one mean free path λ, which isn't calculated. Correlations that make electrons heavier are left out."], "values": {"plasma_frequency_eV": 4.01, "rms_fermi_velocity_1e5_m_per_s": 5.38, "resistivity_times_mean_free_path_1e-16_ohm_m2": 18.1, "lowest_plasma_frequency_eV": 3.56, "highest_plasma_frequency_eV": 4.6, "resistivity_times_mean_free_path_along_best_axis_1e-16_ohm_m2": 14.2, "resistivity_times_mean_free_path_along_worst_axis_1e-16_ohm_m2": 23.1}, "structure": {"cell": {"a": 4.911, "b": 6.189, "c": 5.004}, "sites": [["Y", "1a", 0, 0, 0], ["Zr", "1d", 0.5, 0.5, 0.3154], ["Au", "1b", 0, 0.5, 0.003], ["Au", "1c", 0.5, 0, 0.3339], ["Au", "2g", 0, 0.2656, 0.4969], ["Au", "2h", 0.5, 0.2556, 0.8221]], "relaxed_in": "r²SCAN", "starting_structure": "a calculated one from the Open Quantum Materials Database"}, "ground_state": {"method": "r²SCAN", "program": "dft", "energy_above_hull_meV_per_atom": 0, "magnetic_order": "none"}, "notes_on_the_results": {"notes": ["The plasma frequency is 4.60 eV along b, 3.80 along c and 3.56 along a, with a root mean square of 4.01. On their own k-mesh, these sums have 0.40 states per eV and atom at the Fermi level.", "The resistivity times λ is 14.2 × 10⁻¹⁶ Ω m² along b, 19.1 along c and 23.1 along a, with a harmonic mean of 18.1."]}, "run_times": {"this_property": ["r²SCAN single point with band energies (8 atoms, 300 k-points, bands at 96 k-points): 31 s on 4 vCPUs (AMD EPYC).", "r²SCAN single point with band energies, 7 runs (8 atoms, 300 k-points): from 13 s (bands at 240 k-points) to 31 s (bands at 760 k-points) on 16 vCPUs, summing to 2.9 min.", "BoltzTraP2, band interpolation and Boltzmann transport, 4 runs (8 atoms): from 7 s (5 bands, 96 irreducible k-points) to 23 s (6 bands, 1,520 irreducible k-points) on 4 vCPUs (AMD EPYC), summing to 47 s.", "Together these used 51 vCPU-minutes."]}}